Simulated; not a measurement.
{"formula": "C16H14CoN4O2S2", "space_group": "P-1", "property": "magnetic ordering temperature, exchange couplings and magnons", "method": {"name": "r²SCAN+rVV10 fit to collinear orders' energies, with a classical Monte Carlo", "program": "The DFT code and UppASD 6.0.2", "known_error": "On insulators in our tests, it came within a quarter of the measured ordering temperature for 8 of 17, and was mostly too high."}, "notes": ["The couplings are from the energies of collinear orders, with the relaxed crystal held. 14 runs were made, in cells of up to 78 atoms. The k-meshes have 12 points.", "The Curie–Weiss temperature is much rougher than an ordering temperature, and can have the wrong sign where couplings compete.", "A coupling's neighbours are the number of such pairs that an atom of its first site has, on average.", "With the same couplings, quantum spins S would have mean-field and Curie–Weiss temperatures (S + 1)/S times as large as these classical ones.", "The remaining notes are on the crystal's structure and ground state.", "Without a U, the gap in r²SCAN+rVV10 of a compound with moments on an open d shell can be several times too narrow.", "r²SCAN+rVV10 can choose the wrong magnetic order, or give one to a crystal that really has none."], "caution": "Some of these results are doubtful; see the notes after them.", "values": {"neel_temperature_K": 2.3, "mean_field_temperature_K": 8.8, "curie_weiss_temperature_K": -7.0, "model_keeps_the_order": true, "magnon_bandwidth_meV": 1.7, "fastest_magnon_speed_km_per_s": 1.2, "mean_spins_with_what_they_induce_μB": {"Co": 3.0}, "chief_couplings": [{"pair": "Co–Co", "distance_Å": 5.57, "neighbours": 2, "spins": "opposed", "J_meV": -1.02}, {"pair": "Co–Co", "distance_Å": 8.01, "neighbours": 2, "spins": "parallel", "J_meV": 0.12}]}, "structure": {"cell": {"a": 5.568, "b": 8.272, "c": 10.01, "alpha": 79.19, "beta": 85.57, "gamma": 67.53}, "sites": [["Co", "1a", 0, 0, 0], ["C", "2i", 0.0102, 0.5113, 0.7586], ["C", "2i", 0.057, 0.3574, 0.8539], ["C", "2i", 0.1039, 0.1594, 0.4536], ["C", "2i", 0.1845, 0.4402, 0.3373], ["C", "2i", 0.2495, 0.2792, 0.4471], ["C", "2i", 0.2639, 0.7011, 0.2338], ["C", "2i", 0.3241, 0.5494, 0.3308], ["C", "2i", 0.5833, 0.9001, 0.8724], ["O", "2i", 0.4183, 0.2507, 0.5289], ["N", "2i", 0.0753, 0.7492, 0.1418], ["N", "2i", 0.243, 0.0644, 0.1008], ["H", "2i", 0.1065, 0.7675, 0.5447], ["H", "2i", 0.1257, 0.5904, 0.7613], ["H", "2i", 0.1482, 0.0954, 0.3636], ["H", "2i", 0.163, 0.0583, 0.5443], ["H", "2i", 0.207, 0.3172, 0.9294], ["H", "2i", 0.3675, 0.7889, 0.23], ["H", "2i", 0.4791, 0.518, 0.4014], ["S", "2i", 0.3439, 0.8476, 0.8386]], "relaxed_in": "r²SCAN+rVV10", "starting_structure": "a measured one from the Crystallography Open Database"}, "ground_state": {"method": "r²SCAN+rVV10", "program": "dft", "energy_above_hull_meV_per_atom": 253, "magnetic_order": "antiferromagnetic"}, "notes_on_the_results": {"notes": ["They are fitted to E = −Σ J e·e over pairs of unit vectors, so a positive J favours parallel spins. There are 4 couplings, out to 10.0 Å, which take in those of longer bonds. Of the couplings, 2 are too small to tell from none, and taken as none. The fit misses the energies by 0.01 meV per spin, where those energies span 2.3 meV per spin.", "All of one atom's couplings add up to: Co +2.26 meV. In such a sum each counts as positive where it favours this order. In the model, parallel spins lie 2.0 meV per spin above this order, with the structure held.", "In the model this order is stable against every small turn, so no spiral, canting or other order lies lower.", "In one direction its order has next to no stiffness, since its layers or chains are hardly coupled or since couplings cancel, and a lone layer or chain of such spins never quite orders. So the Monte Carlo's figure is only an estimate: the temperature at which the order spreads across the finite sample that was simulated, or across one of its layers. Whether and where the real crystal orders would depend on its anisotropy and on quantum fluctuations, which are left out.", "The magnons are from linear spin-wave theory without anisotropy. The long waves' speed in the slowest direction couldn't be settled.", "The remaining notes are on the crystal's structure and ground state.", "The crystal's relaxation moved far from the starting structure.", "Its volume ends 9% smaller than in the measured structure from which it began. The calculation leaves out thermal and zero-point expansion.", "An atom of Co has a shortest bond of 2.02 Å, against 2.22 in the starting structure."]}, "run_times": {"this_property": ["r²SCAN+rVV10 single point, 14 runs (78 atoms, 12 k-points, spin-polarised): 20 to 42 s each on 16 vCPUs (AMD EPYC), summing to 7.1 min.", "UppASD, classical Heisenberg Monte Carlo temperature scan with the model's ground state and spin waves (2 spins and 4 couplings per cell, supercells of some thousands of spins): 25 s on 16 vCPUs (AMD EPYC).", "Together these used 2.0 vCPU-hours."]}}